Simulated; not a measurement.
{"material": "amorphous LuScO₃ on 4H-SiC", "family": "amorphous insulators on GaN and silicon carbide", "design": {"channel": "4H-SiC", "host": "Lu", "guest": "Sc", "share": 0.5, "nitrogen": 0}, "what": "one periodic stack of amorphous LuScO₃ and 4H-SiC(0001), with two interfaces", "formula": "Lu19Sc19C120H24O69Si120", "method": "Quenched from the melt with the learned potential PET-MAD, and partly relaxed in r²SCAN with the channel's inner planes held. The barriers use this stack's line-up, HSE06 edges for the channel, and dielectric-dependent PBE0 edges for the vibrating glass. The channel is two mirrored halves, whose backs are capped with hydrogen and face each other across a gap.", "check_against_measurements": {"summary": "Barriers for holes were compared with 18 photoemission values from three groups, mostly of simple oxides on GaN. A change of insulator within one group's values was 0.63 eV off, against 1.03 eV for predicting no change, but among the metal oxides alone it was hardly better than predicting no change. Barriers for electrons failed the same check (1.6 eV off, no better than no change), and oxynitrides, the interface's own dipole and the other properties are unchecked.", "properties": {"barrier for holes": {"bar": "missed, with an error in a change of 0.63 eV, where 0.5 was allowed and predicting no change gives 1.03", "least_change_taken_as_resolved": "0.65 eV"}}, "failed": {"barrier for electrons": "an error in a change of 1.63 eV, against a bar of 0.50 and 1.60 for predicting no change"}}, "known_limit": "Against 12 measured cases on GaN and SiC, ten of this method's conduction edges were within about 0.8 eV, as often high as low. MgO's was about 3 eV too low, and that of an oxide of Al and Ti 1.5 eV too high. So a change in the barrier for electrons between insulators was no better than predicting none.", "caveats": ["By our own rule, a cell is partly crystallised if its cations' strongest Bragg peak is over half a perfect crystal's. Glassy ones have 0.15 to 0.4 of it, and some lie between.", "The hybrid's gaps of these glasses can miss those of real films by about 2 eV either way. Silica's is 9.9 eV against a measured 8.9 (Afanas'ev and Stesmans, 2000), and MgO's barriers on GaN are 2.3 eV for holes and 0.1 for electrons, against a measured 1.2 and 2.8 (Supardan and colleagues, 2019)."], "quench_ps": 13.8, "partly_crystallised": false, "strongest_bragg_peak_of_the_cations": 0.45, "barriers_ev": {"electrons": 0.532, "holes": 2.139}, "r2scan_gap_at_one_k_point_ev": 2.622, "largest_force_left_ev_angstrom": 0.136, "structure_from_learned_potential": {"lattice_angstrom": [[9.228, 5.328, 0.0], [-9.228, 5.328, 0.0], [0.0, 0.0, 44.144]], "sites_fractional": [["Si", 1.0, 0.5036, 0.6207], ["Si", 0.1677, 0.837, 0.6204], ["Si", 0.002, 0.0034, 0.6213], ["Si", 0.1645, 0.3353, 0.6221], ["Si", 0.3333, 0.6698, 0.622], ["Si", 0.3343, 0.1732, 0.621], ["Si", 0.5016, 0.5069, 0.6217], ["Si", 0.6713, 0.8379, 0.6205], ["Si", 0.5, 0.0007, 0.6197], ["Si", 0.6668, 0.3394, 0.6204], ["Si", 0.8322, 0.6683, 0.6199], ["Si", 0.8362, 0.1725, 0.6202], ["C", 0.1672, 0.6695, 0.6068], ["C", 0.3344, 0.0046, 0.6067], ["C", 0.1672, 0.1702, 0.6069], ["C", 0.3321, 0.5027, 0.6077], ["C", 0.5013, 0.8345, 0.6069], ["C", 0.5004, 0.3382, 0.6067], ["C", 0.668, 0.6707, 0.606], ["C", 0.8363, 0.0051, 0.6066], ["C", 0.6664, 0.17, 0.6068], ["C", 0.8341, 0.5028, 0.6062], ["C", 0.0004, 0.8357, 0.6067], ["C", 0.0014, 0.3384, 0.6064], ["Si", 0.1667, 0.6668, 0.5639], ["Si", 0.3334, 0.001, 0.5638], ["Si", 0.1667, 0.1674, 0.564], ["Si", 0.3329, 0.5004, 0.5645], ["Si", 0.5, 0.833, 0.5639], ["Si", 0.4998, 0.3341, 0.5639], ["Si", 0.6667, 0.6672, 0.5636], ["Si", 0.834, 0.0008, 0.5638], ["Si", 0.6665, 0.1672, 0.5638], ["Si", 0.8335, 0.5003, 0.5635], ["Si", 0.9999, 0.8338, 0.5638], ["Si", 0.0006, 0.3344, 0.5638], ["C", 0.1667, 0.5, 0.5496], ["C", 0.3333, 0.8333, 0.5496], ["C", 0.1667, 1.0, 0.5496], ["C", 0.3333, 0.3333, 0.5496], ["C", 0.5, 0.6667, 0.5496], ["C", 0.5, 0.1667, 0.5496], ["C", 0.6667, 0.5, 0.5496], ["C", 0.8333, 0.8333, 0.5496], ["C", 0.6667, 1.0, 0.5496], ["C", 0.8333, 0.3333, 0.5496], ["C", 0.0, 0.6667, 0.5496], ["C", 0.0, 0.1667, 0.5496], ["Si", 0.1667, 0.5, 0.5067], ["Si", 0.3333, 0.8333, 0.5067], ["Si", 0.1667, 1.0, 0.5067], ["Si", 0.3333, 0.3333, 0.5067], ["Si", 0.5, 0.6667, 0.5067], ["Si", 0.5, 0.1667, 0.5067], ["Si", 0.6667, 0.5, 0.5067], ["Si", 0.8333, 0.8333, 0.5067], ["Si", 0.6667, 1.0, 0.5067], ["Si", 0.8333, 0.3333, 0.5067], ["Si", 0.0, 0.6667, 0.5067], ["Si", 0.0, 0.1667, 0.5067], ["C", 0.1667, 0.6667, 0.4924], ["C", 0.3333, 0.0, 0.4924], ["C", 0.1667, 0.1667, 0.4924], ["C", 0.3333, 0.5, 0.4924], ["C", 0.5, 0.8333, 0.4924], ["C", 0.5, 0.3333, 0.4924], ["C", 0.6667, 0.6667, 0.4924], ["C", 0.8333, 0.0, 0.4924], ["C", 0.6667, 0.1667, 0.4924], ["C", 0.8333, 0.5, 0.4924], ["C", 0.0, 0.8333, 0.4924], ["C", 0.0, 0.3333, 0.4924], ["Si", 0.1667, 0.6667, 0.4497], ["Si", 0.3333, 0.0, 0.4497], ["Si", 0.1667, 0.1667, 0.4497], ["Si", 0.3333, 0.5, 0.4497], ["Si", 0.5, 0.8333, 0.4497], ["Si", 0.5, 0.3333, 0.4497], ["Si", 0.6667, 0.6667, 0.4497], ["Si", 0.8333, 0.0, 0.4497], ["Si", 0.6667, 0.1667, 0.4497], ["Si", 0.8333, 0.5, 0.4497], ["Si", 0.0, 0.8333, 0.4497], ["Si", 0.0, 0.3333, 0.4497], ["C", 1.0, 0.5, 0.4355], ["C", 0.1667, 0.8333, 0.4355], ["C", 0.0, 0.0, 0.4355], ["C", 0.1667, 0.3333, 0.4355], ["C", 0.3333, 0.6667, 0.4355], ["C", 0.3333, 0.1667, 0.4355], ["C", 0.5, 0.5, 0.4355], ["C", 0.6667, 0.8333, 0.4355], ["C", 0.5, 1.0, 0.4355], ["C", 0.6667, 0.3333, 0.4355], ["C", 0.8333, 0.6667, 0.4355], ["C", 0.8333, 0.1667, 0.4355], ["Si", 1.0, 0.5, 0.3926], ["Si", 0.1667, 0.8333, 0.3926], ["Si", 0.0, 0.0, 0.3926], ["Si", 0.1667, 0.3333, 0.3926], ["Si", 0.3333, 0.6667, 0.3926], ["Si", 0.3333, 0.1667, 0.3926], ["Si", 0.5, 0.5, 0.3926], ["Si", 0.6667, 0.8333, 0.3926], ["Si", 0.5, 1.0, 0.3926], ["Si", 0.6667, 0.3333, 0.3926], ["Si", 0.8333, 0.6667, 0.3926], ["Si", 0.8333, 0.1667, 0.3926], ["C", 0.1667, 0.6667, 0.3784], ["C", 0.3333, 0.0, 0.3784], ["C", 0.1667, 0.1667, 0.3784], ["C", 0.3333, 0.5, 0.3784], ["C", 0.5, 0.8333, 0.3784], ["C", 0.5, 0.3333, 0.3784], ["C", 0.6667, 0.6667, 0.3784], ["C", 0.8333, 0.0, 0.3784], ["C", 0.6667, 0.1667, 0.3784], ["C", 0.8333, 0.5, 0.3784], ["C", 0.0, 0.8333, 0.3784], ["C", 0.0, 0.3333, 0.3784], ["H", 0.1667, 0.6667, 0.3541], ["H", 0.3333, 0.0, 0.3541], ["H", 0.1667, 0.1667, 0.3541], ["H", 0.3333, 0.5, 0.3541], ["H", 0.5, 0.8333, 0.3541], ["H", 0.5, 0.3333, 0.3541], ["H", 0.6667, 0.6667, 0.3541], ["H", 0.8333, 0.0, 0.3541], ["H", 0.6667, 0.1667, 0.3541], ["H", 0.8333, 0.5, 0.3541], ["H", 0.0, 0.8333, 0.3541], ["H", 0.0, 0.3333, 0.3541], ["Si", 0.9994, 0.5018, 0.9999], ["Si", 0.1649, 0.8344, 0.9986], ["Si", 0.9973, 0.9997, 0.0001], ["Si", 0.1637, 0.3345, 0.0003], ["Si", 0.333, 0.6651, 0.9995], ["Si", 0.3355, 0.1681, 0.9989], ["Si", 0.4985, 0.5017, 0.0002], ["Si", 0.6661, 0.8344, 0.9996], ["Si", 0.4996, 0.0002, 0.9995], ["Si", 0.6676, 0.335, 0.9979], ["Si", 0.8347, 0.6678, 0.9992], ["Si", 0.8333, 0.1665, 0.9999], ["C", 0.167, 0.6684, 0.0133], ["C", 0.3325, 0.0001, 0.0134], ["C", 0.1668, 0.1672, 0.0132], ["C", 0.3316, 0.4995, 0.0146], ["C", 0.4992, 0.8333, 0.0138], ["C", 0.5007, 0.3347, 0.0134], ["C", 0.6676, 0.6682, 0.0135], ["C", 0.8318, 0.9999, 0.0143], ["C", 0.6664, 0.1676, 0.0133], ["C", 0.8327, 0.5008, 0.0136], ["C", 0.9995, 0.834, 0.014], ["C", 0.9978, 0.3343, 0.0144], ["Si", 0.1668, 0.6672, 0.0566], ["Si", 0.333, 0.9999, 0.0566], ["Si", 0.167, 0.1668, 0.0566], ["Si", 0.333, 0.4999, 0.0571], ["Si", 0.4999, 0.8334, 0.0568], ["Si", 0.5002, 0.3334, 0.0565], ["Si", 0.6671, 0.6671, 0.0567], ["Si", 0.8329, 0.9998, 0.0571], ["Si", 0.6666, 0.167, 0.0565], ["Si", 0.8329, 0.4999, 0.0567], ["Si", 0.9999, 0.8333, 0.0568], ["Si", 0.9995, 0.3336, 0.0571], ["C", 0.1667, 0.5, 0.0712], ["C", 0.3333, 0.8333, 0.0712], ["C", 0.1667, 1.0, 0.0712], ["C", 0.3333, 0.3333, 0.0712], ["C", 0.5, 0.6667, 0.0712], ["C", 0.5, 0.1667, 0.0712], ["C", 0.6667, 0.5, 0.0712], ["C", 0.8333, 0.8333, 0.0712], ["C", 0.6667, 1.0, 0.0712], ["C", 0.8333, 0.3333, 0.0712], ["C", 0.0, 0.6667, 0.0712], ["C", 0.0, 0.1667, 0.0712], ["Si", 0.1667, 0.5, 0.1141], ["Si", 0.3333, 0.8333, 0.1141], ["Si", 0.1667, 1.0, 0.1141], ["Si", 0.3333, 0.3333, 0.1141], ["Si", 0.5, 0.6667, 0.1141], ["Si", 0.5, 0.1667, 0.1141], ["Si", 0.6667, 0.5, 0.1141], ["Si", 0.8333, 0.8333, 0.1141], ["Si", 0.6667, 1.0, 0.1141], ["Si", 0.8333, 0.3333, 0.1141], ["Si", 0.0, 0.6667, 0.1141], ["Si", 0.0, 0.1667, 0.1141], ["C", 0.1667, 0.6667, 0.1284], ["C", 0.3333, 0.0, 0.1284], ["C", 0.1667, 0.1667, 0.1284], ["C", 0.3333, 0.5, 0.1284], ["C", 0.5, 0.8333, 0.1284], ["C", 0.5, 0.3333, 0.1284], ["C", 0.6667, 0.6667, 0.1284], ["C", 0.8333, 0.0, 0.1284], ["C", 0.6667, 0.1667, 0.1284], ["C", 0.8333, 0.5, 0.1284], ["C", 0.0, 0.8333, 0.1284], ["C", 0.0, 0.3333, 0.1284], ["Si", 0.1667, 0.6667, 0.1711], ["Si", 0.3333, 0.0, 0.1711], ["Si", 0.1667, 0.1667, 0.1711], ["Si", 0.3333, 0.5, 0.1711], ["Si", 0.5, 0.8333, 0.1711], ["Si", 0.5, 0.3333, 0.1711], ["Si", 0.6667, 0.6667, 0.1711], ["Si", 0.8333, 0.0, 0.1711], ["Si", 0.6667, 0.1667, 0.1711], ["Si", 0.8333, 0.5, 0.1711], ["Si", 0.0, 0.8333, 0.1711], ["Si", 0.0, 0.3333, 0.1711], ["C", 1.0, 0.5, 0.1853], ["C", 0.1667, 0.8333, 0.1853], ["C", 0.0, 0.0, 0.1853], ["C", 0.1667, 0.3333, 0.1853], ["C", 0.3333, 0.6667, 0.1853], ["C", 0.3333, 0.1667, 0.1853], ["C", 0.5, 0.5, 0.1853], ["C", 0.6667, 0.8333, 0.1853], ["C", 0.5, 1.0, 0.1853], ["C", 0.6667, 0.3333, 0.1853], ["C", 0.8333, 0.6667, 0.1853], ["C", 0.8333, 0.1667, 0.1853], ["Si", 1.0, 0.5, 0.2282], ["Si", 0.1667, 0.8333, 0.2282], ["Si", 0.0, 0.0, 0.2282], ["Si", 0.1667, 0.3333, 0.2282], ["Si", 0.3333, 0.6667, 0.2282], ["Si", 0.3333, 0.1667, 0.2282], ["Si", 0.5, 0.5, 0.2282], ["Si", 0.6667, 0.8333, 0.2282], ["Si", 0.5, 1.0, 0.2282], ["Si", 0.6667, 0.3333, 0.2282], ["Si", 0.8333, 0.6667, 0.2282], ["Si", 0.8333, 0.1667, 0.2282], ["C", 0.1667, 0.6667, 0.2424], ["C", 0.3333, 0.0, 0.2424], ["C", 0.1667, 0.1667, 0.2424], ["C", 0.3333, 0.5, 0.2424], ["C", 0.5, 0.8333, 0.2424], ["C", 0.5, 0.3333, 0.2424], ["C", 0.6667, 0.6667, 0.2424], ["C", 0.8333, 0.0, 0.2424], ["C", 0.6667, 0.1667, 0.2424], ["C", 0.8333, 0.5, 0.2424], ["C", 0.0, 0.8333, 0.2424], ["C", 0.0, 0.3333, 0.2424], ["H", 0.1667, 0.6667, 0.2667], ["H", 0.3333, 0.0, 0.2667], ["H", 0.1667, 0.1667, 0.2667], ["H", 0.3333, 0.5, 0.2667], ["H", 0.5, 0.8333, 0.2667], ["H", 0.5, 0.3333, 0.2667], ["H", 0.6667, 0.6667, 0.2667], ["H", 0.8333, 0.0, 0.2667], ["H", 0.6667, 0.1667, 0.2667], ["H", 0.8333, 0.5, 0.2667], ["H", 0.0, 0.8333, 0.2667], ["H", 0.0, 0.3333, 0.2667], ["O", 0.3246, 0.836, 0.7117], ["O", 0.3398, 0.66, 0.9623], ["O", 0.3246, 0.3485, 0.7159], ["Sc", 0.3345, 0.0119, 0.6845], ["O", 0.5969, 0.8595, 0.7759], ["O", 0.8272, 0.6619, 0.6572], ["O", 0.2214, 0.7085, 0.8487], ["O", 0.1519, 0.8338, 0.9612], ["O", 0.693, 0.4849, 0.7238], ["O", 0.0099, 0.5101, 0.9017], ["Sc", 0.6982, 0.5417, 0.8178], ["Lu", 0.1614, 0.1733, 0.6947], ["O", 0.897, 0.9807, 0.7789], ["O", 0.9686, 0.6983, 0.7108], ["Sc", 0.8873, 0.3587, 0.8026], ["O", 0.6623, 0.3587, 0.7911], ["Lu", 0.6695, 0.6259, 0.9294], ["Lu", 0.4988, 0.3811, 0.6932], ["O", 0.333, 0.177, 0.6586], ["O", 0.506, 0.1824, 0.7063], ["O", 0.2731, 0.7679, 0.7835], ["O", 0.2044, 0.388, 0.8512], ["Lu", 0.0085, 0.2044, 0.8715], ["O", 0.6106, 0.9473, 0.8347], ["Sc", 0.6678, 0.1686, 0.6817], ["Sc", 0.4727, 0.9206, 0.8013], ["O", 0.3645, 0.6469, 0.9045], ["O", 0.4753, 0.4595, 0.9066], ["O", 0.7245, 0.8248, 0.9065], ["Sc", 0.3235, 0.4782, 0.9344], ["O", 0.9992, 0.5054, 0.9623], ["O", 0.4448, 0.0659, 0.8368], ["Lu", 0.9123, 0.8361, 0.8752], ["O", 0.1405, 0.3639, 0.9074], ["O", 0.3318, 0.1306, 0.8974], ["Sc", 0.1666, 0.6779, 0.6863], ["O", 0.8197, 0.3305, 0.708], ["O", 0.3416, 0.1623, 0.9614], ["Lu", 0.257, 0.9213, 0.7505], ["O", 0.0992, 0.8763, 0.8392], ["Lu", 0.4921, 0.83, 0.932], ["O", 0.7877, 0.2063, 0.7709], ["Sc", 0.8868, 0.6511, 0.7541], ["O", 0.7454, 0.7165, 0.8414], ["Sc", 0.9984, 0.6627, 0.9323], ["Sc", 0.8428, 0.0033, 0.9323], ["Lu", 0.1822, 0.5522, 0.7606], ["O", 0.7242, 0.6576, 0.7797], ["O", 0.1779, 0.8411, 0.6574], ["Sc", 0.8313, 0.5105, 0.6887], ["O", 0.8307, 0.16, 0.9036], ["O", 0.9686, 0.1528, 0.7128], ["Lu", 0.159, 0.0201, 0.9322], ["O", 0.4948, 0.5106, 0.9633], ["O", 0.838, 0.1865, 0.657], ["Sc", 0.9815, 0.34, 0.9354], ["O", 0.6402, 0.0242, 0.7128], ["O", 0.3318, 0.6825, 0.6593], ["O", 0.5005, 0.9963, 0.6575], ["O", 0.1946, 0.0098, 0.7141], ["Lu", 0.6509, 0.2631, 0.7466], ["Lu", 0.6535, 0.1075, 0.8678], ["Lu", 0.7451, 0.8811, 0.8151], ["O", 0.2676, 0.1898, 0.795], ["Sc", 0.4537, 0.3225, 0.8769], ["O", 0.6322, 0.2974, 0.8853], ["O", 0.9991, 0.5089, 0.6587], ["O", 0.6714, 0.7794, 0.718], ["O", 0.1556, 0.342, 0.9633], ["Lu", 0.8505, 0.8282, 0.6865], ["O", 0.128, 0.5151, 0.7138], ["Lu", 0.0694, 0.0047, 0.8046], ["O", 0.0017, 0.9972, 0.6584], ["Lu", 0.5154, 0.1693, 0.932], ["O", 0.4875, 0.3925, 0.8319], ["O", 0.8865, 0.5467, 0.8325], ["Lu", 0.8, 0.0455, 0.7461], ["O", 0.5083, 0.5163, 0.6578], ["Sc", 0.4604, 0.2111, 0.8068], ["O", 0.4985, 0.9987, 0.962], ["O", 0.6828, 0.8424, 0.6577], ["Lu", 0.2814, 0.9185, 0.8712], ["Lu", 0.5232, 0.8248, 0.6905], ["O", 0.6656, 0.3318, 0.9609], ["O", 0.9405, 0.0212, 0.8414], ["Sc", 0.9985, 0.3309, 0.6898], ["Sc", 0.091, 0.7109, 0.8146], ["O", 0.672, 0.3493, 0.6577], ["O", 0.1456, 0.3229, 0.6589], ["O", 0.8412, 0.6669, 0.9616], ["O", 0.0083, 0.0408, 0.9025], ["O", 0.4573, 0.0724, 0.7726], ["O", 0.0998, 0.8359, 0.9028], ["O", 0.8442, 0.1649, 0.9626], ["O", 0.3784, 0.5502, 0.773], ["O", 0.0579, 0.8304, 0.7763], ["Sc", 0.5745, 0.6777, 0.7574], ["Sc", 0.8417, 0.4567, 0.8749], ["O", 0.6676, 0.8389, 0.9619], ["O", 0.99, 0.9978, 0.9628], ["O", 0.9756, 0.5492, 0.7747], ["O", 0.0873, 0.3846, 0.7927], ["Sc", 0.2032, 0.5462, 0.8771], ["Lu", 0.282, 0.3899, 0.8079], ["O", 0.8264, 0.6149, 0.8996], ["O", 0.8575, 0.2851, 0.8476], ["O", 0.4831, 0.9806, 0.9003]]}, "structure_after_r2scan": {"lattice_angstrom": [[9.228, 5.328, 0.0], [-9.228, 5.328, 0.0], [0.0, 0.0, 44.144]], "sites_fractional": [["Si", 0.0001, 0.501, 0.6209], ["Si", 0.1671, 0.8338, 0.621], ["Si", 0.0019, 0.0019, 0.6213], ["Si", 0.1639, 0.3327, 0.6226], ["Si", 0.334, 0.6677, 0.6221], ["Si", 0.3333, 0.1708, 0.6212], ["Si", 0.501, 0.5048, 0.6218], ["Si", 0.67, 0.8361, 0.6201], ["Si", 0.4998, 0.999, 0.62], ["Si", 0.6664, 0.3383, 0.6204], ["Si", 0.8332, 0.6675, 0.6199], ["Si", 0.8353, 0.1703, 0.6205], ["C", 0.1672, 0.6673, 0.6071], ["C", 0.3339, 0.0024, 0.6072], ["C", 0.167, 0.1685, 0.6072], ["C", 0.3315, 0.5004, 0.6079], ["C", 0.5009, 0.8334, 0.6069], ["C", 0.4997, 0.3362, 0.6069], ["C", 0.668, 0.6691, 0.6062], ["C", 0.8358, 0.0034, 0.6067], ["C", 0.6661, 0.1686, 0.6071], ["C", 0.8344, 0.5016, 0.6065], ["C", 0.0009, 0.8346, 0.6069], ["C", 0.0008, 0.3359, 0.6067], ["Si", 0.1666, 0.6663, 0.5641], ["Si", 0.3333, 0.0005, 0.564], ["Si", 0.1667, 0.1672, 0.5642], ["Si", 0.3325, 0.4998, 0.5646], ["Si", 0.4999, 0.8328, 0.5639], ["Si", 0.4996, 0.3337, 0.564], ["Si", 0.6667, 0.667, 0.5637], ["Si", 0.834, 0.0007, 0.5639], ["Si", 0.6664, 0.167, 0.5639], ["Si", 0.8336, 0.5002, 0.5637], ["Si", 0.0002, 0.8336, 0.5639], ["Si", 0.0005, 0.334, 0.5639], ["C", 0.1667, 0.5, 0.5496], ["C", 0.3333, 0.8333, 0.5496], ["C", 0.1667, 1.0, 0.5496], ["C", 0.3333, 0.3333, 0.5496], ["C", 0.5, 0.6667, 0.5496], ["C", 0.5, 0.1667, 0.5496], ["C", 0.6667, 0.5, 0.5496], ["C", 0.8333, 0.8333, 0.5496], ["C", 0.6667, 1.0, 0.5496], ["C", 0.8333, 0.3333, 0.5496], ["C", 0.0, 0.6667, 0.5496], ["C", 0.0, 0.1667, 0.5496], ["Si", 0.1667, 0.5, 0.5067], ["Si", 0.3333, 0.8333, 0.5067], ["Si", 0.1667, 1.0, 0.5067], ["Si", 0.3333, 0.3333, 0.5067], ["Si", 0.5, 0.6667, 0.5067], ["Si", 0.5, 0.1667, 0.5067], ["Si", 0.6667, 0.5, 0.5067], ["Si", 0.8333, 0.8333, 0.5067], ["Si", 0.6667, 1.0, 0.5067], ["Si", 0.8333, 0.3333, 0.5067], ["Si", 0.0, 0.6667, 0.5067], ["Si", 0.0, 0.1667, 0.5067], ["C", 0.1667, 0.6667, 0.4924], ["C", 0.3333, 0.0, 0.4924], ["C", 0.1667, 0.1667, 0.4924], ["C", 0.3333, 0.5, 0.4924], ["C", 0.5, 0.8333, 0.4924], ["C", 0.5, 0.3333, 0.4924], ["C", 0.6667, 0.6667, 0.4924], ["C", 0.8333, 0.0, 0.4924], ["C", 0.6667, 0.1667, 0.4924], ["C", 0.8333, 0.5, 0.4924], ["C", 0.0, 0.8333, 0.4924], ["C", 0.0, 0.3333, 0.4924], ["Si", 0.1667, 0.6667, 0.4497], ["Si", 0.3333, 0.0, 0.4497], ["Si", 0.1667, 0.1667, 0.4497], ["Si", 0.3333, 0.5, 0.4497], ["Si", 0.5, 0.8333, 0.4497], ["Si", 0.5, 0.3333, 0.4497], ["Si", 0.6667, 0.6667, 0.4497], ["Si", 0.8333, 0.0, 0.4497], ["Si", 0.6667, 0.1667, 0.4497], ["Si", 0.8333, 0.5, 0.4497], ["Si", 0.0, 0.8333, 0.4497], ["Si", 0.0, 0.3333, 0.4497], ["C", 1.0, 0.5, 0.4355], ["C", 0.1667, 0.8333, 0.4355], ["C", 0.0, 0.0, 0.4355], ["C", 0.1667, 0.3333, 0.4355], ["C", 0.3333, 0.6667, 0.4355], ["C", 0.3333, 0.1667, 0.4355], ["C", 0.5, 0.5, 0.4355], ["C", 0.6667, 0.8333, 0.4355], ["C", 0.5, 1.0, 0.4355], ["C", 0.6667, 0.3333, 0.4355], ["C", 0.8333, 0.6667, 0.4355], ["C", 0.8333, 0.1667, 0.4355], ["Si", 1.0, 0.5, 0.3926], ["Si", 0.1667, 0.8333, 0.3926], ["Si", 0.0, 0.0, 0.3926], ["Si", 0.1667, 0.3333, 0.3926], ["Si", 0.3333, 0.6667, 0.3926], ["Si", 0.3333, 0.1667, 0.3926], ["Si", 0.5, 0.5, 0.3926], ["Si", 0.6667, 0.8333, 0.3926], ["Si", 0.5, 1.0, 0.3926], ["Si", 0.6667, 0.3333, 0.3926], ["Si", 0.8333, 0.6667, 0.3926], ["Si", 0.8333, 0.1667, 0.3926], ["C", 0.1667, 0.6667, 0.3784], ["C", 0.3333, 0.0, 0.3784], ["C", 0.1667, 0.1667, 0.3784], ["C", 0.3333, 0.5, 0.3784], ["C", 0.5, 0.8333, 0.3784], ["C", 0.5, 0.3333, 0.3784], ["C", 0.6667, 0.6667, 0.3784], ["C", 0.8333, 0.0, 0.3784], ["C", 0.6667, 0.1667, 0.3784], ["C", 0.8333, 0.5, 0.3784], ["C", 0.0, 0.8333, 0.3784], ["C", 0.0, 0.3333, 0.3784], ["H", 0.1667, 0.6667, 0.3541], ["H", 0.3333, 0.0, 0.3541], ["H", 0.1667, 0.1667, 0.3541], ["H", 0.3333, 0.5, 0.3541], ["H", 0.5, 0.8333, 0.3541], ["H", 0.5, 0.3333, 0.3541], ["H", 0.6667, 0.6667, 0.3541], ["H", 0.8333, 0.0, 0.3541], ["H", 0.6667, 0.1667, 0.3541], ["H", 0.8333, 0.5, 0.3541], ["H", 0.0, 0.8333, 0.3541], ["H", 0.0, 0.3333, 0.3541], ["Si", 0.9986, 0.4972, 0.0003], ["Si", 0.1639, 0.8301, 0.999], ["Si", 0.9977, 0.9973, 0.0005], ["Si", 0.1641, 0.3318, 0.001], ["Si", 0.3317, 0.6617, 0.9998], ["Si", 0.3346, 0.1648, 0.999], ["Si", 0.4987, 0.4994, 0.0006], ["Si", 0.6661, 0.8324, 1.0], ["Si", 0.4989, 0.9967, 0.9997], ["Si", 0.6663, 0.3318, 0.998], ["Si", 0.8348, 0.6647, 0.9994], ["Si", 0.8334, 0.1631, 0.0], ["C", 0.1659, 0.6648, 0.0135], ["C", 0.332, 0.9972, 0.0134], ["C", 0.1669, 0.1648, 0.0134], ["C", 0.3319, 0.4973, 0.0149], ["C", 0.4985, 0.8305, 0.0139], ["C", 0.4999, 0.3319, 0.0134], ["C", 0.6679, 0.666, 0.0136], ["C", 0.8322, 0.9976, 0.0146], ["C", 0.6661, 0.1648, 0.0132], ["C", 0.8321, 0.4976, 0.0136], ["C", 0.9992, 0.8315, 0.0141], ["C", 0.9977, 0.3312, 0.0147], ["Si", 0.1666, 0.6665, 0.0567], ["Si", 0.3329, 0.9993, 0.0565], ["Si", 0.1671, 0.1663, 0.0567], ["Si", 0.333, 0.4995, 0.0572], ["Si", 0.4997, 0.8328, 0.0568], ["Si", 0.4999, 0.3328, 0.0565], ["Si", 0.6673, 0.6668, 0.0567], ["Si", 0.8329, 0.9994, 0.0571], ["Si", 0.6666, 0.1665, 0.0564], ["Si", 0.8327, 0.4993, 0.0566], ["Si", 0.9997, 0.8328, 0.0568], ["Si", 0.9993, 0.333, 0.0572], ["C", 0.1667, 0.5, 0.0712], ["C", 0.3333, 0.8333, 0.0712], ["C", 0.1667, 1.0, 0.0712], ["C", 0.3333, 0.3333, 0.0712], ["C", 0.5, 0.6667, 0.0712], ["C", 0.5, 0.1667, 0.0712], ["C", 0.6667, 0.5, 0.0712], ["C", 0.8333, 0.8333, 0.0712], ["C", 0.6667, 1.0, 0.0712], ["C", 0.8333, 0.3333, 0.0712], ["C", 0.0, 0.6667, 0.0712], ["C", 0.0, 0.1667, 0.0712], ["Si", 0.1667, 0.5, 0.1141], ["Si", 0.3333, 0.8333, 0.1141], ["Si", 0.1667, 1.0, 0.1141], ["Si", 0.3333, 0.3333, 0.1141], ["Si", 0.5, 0.6667, 0.1141], ["Si", 0.5, 0.1667, 0.1141], ["Si", 0.6667, 0.5, 0.1141], ["Si", 0.8333, 0.8333, 0.1141], ["Si", 0.6667, 1.0, 0.1141], ["Si", 0.8333, 0.3333, 0.1141], ["Si", 0.0, 0.6667, 0.1141], ["Si", 0.0, 0.1667, 0.1141], ["C", 0.1667, 0.6667, 0.1284], ["C", 0.3333, 0.0, 0.1284], ["C", 0.1667, 0.1667, 0.1284], ["C", 0.3333, 0.5, 0.1284], ["C", 0.5, 0.8333, 0.1284], ["C", 0.5, 0.3333, 0.1284], ["C", 0.6667, 0.6667, 0.1284], ["C", 0.8333, 0.0, 0.1284], ["C", 0.6667, 0.1667, 0.1284], ["C", 0.8333, 0.5, 0.1284], ["C", 0.0, 0.8333, 0.1284], ["C", 0.0, 0.3333, 0.1284], ["Si", 0.1667, 0.6667, 0.1711], ["Si", 0.3333, 0.0, 0.1711], ["Si", 0.1667, 0.1667, 0.1711], ["Si", 0.3333, 0.5, 0.1711], ["Si", 0.5, 0.8333, 0.1711], ["Si", 0.5, 0.3333, 0.1711], ["Si", 0.6667, 0.6667, 0.1711], ["Si", 0.8333, 0.0, 0.1711], ["Si", 0.6667, 0.1667, 0.1711], ["Si", 0.8333, 0.5, 0.1711], ["Si", 0.0, 0.8333, 0.1711], ["Si", 0.0, 0.3333, 0.1711], ["C", 1.0, 0.5, 0.1853], ["C", 0.1667, 0.8333, 0.1853], ["C", 0.0, 0.0, 0.1853], ["C", 0.1667, 0.3333, 0.1853], ["C", 0.3333, 0.6667, 0.1853], ["C", 0.3333, 0.1667, 0.1853], ["C", 0.5, 0.5, 0.1853], ["C", 0.6667, 0.8333, 0.1853], ["C", 0.5, 1.0, 0.1853], ["C", 0.6667, 0.3333, 0.1853], ["C", 0.8333, 0.6667, 0.1853], ["C", 0.8333, 0.1667, 0.1853], ["Si", 1.0, 0.5, 0.2282], ["Si", 0.1667, 0.8333, 0.2282], ["Si", 0.0, 0.0, 0.2282], ["Si", 0.1667, 0.3333, 0.2282], ["Si", 0.3333, 0.6667, 0.2282], ["Si", 0.3333, 0.1667, 0.2282], ["Si", 0.5, 0.5, 0.2282], ["Si", 0.6667, 0.8333, 0.2282], ["Si", 0.5, 1.0, 0.2282], ["Si", 0.6667, 0.3333, 0.2282], ["Si", 0.8333, 0.6667, 0.2282], ["Si", 0.8333, 0.1667, 0.2282], ["C", 0.1667, 0.6667, 0.2424], ["C", 0.3333, 0.0, 0.2424], ["C", 0.1667, 0.1667, 0.2424], ["C", 0.3333, 0.5, 0.2424], ["C", 0.5, 0.8333, 0.2424], ["C", 0.5, 0.3333, 0.2424], ["C", 0.6667, 0.6667, 0.2424], ["C", 0.8333, 0.0, 0.2424], ["C", 0.6667, 0.1667, 0.2424], ["C", 0.8333, 0.5, 0.2424], ["C", 0.0, 0.8333, 0.2424], ["C", 0.0, 0.3333, 0.2424], ["H", 0.1667, 0.6667, 0.2667], ["H", 0.3333, 0.0, 0.2667], ["H", 0.1667, 0.1667, 0.2667], ["H", 0.3333, 0.5, 0.2667], ["H", 0.5, 0.8333, 0.2667], ["H", 0.5, 0.3333, 0.2667], ["H", 0.6667, 0.6667, 0.2667], ["H", 0.8333, 0.0, 0.2667], ["H", 0.6667, 0.1667, 0.2667], ["H", 0.8333, 0.5, 0.2667], ["H", 0.0, 0.8333, 0.2667], ["H", 0.0, 0.3333, 0.2667], ["O", 0.3271, 0.8305, 0.7113], ["O", 0.3355, 0.6527, 0.9628], ["O", 0.3297, 0.3443, 0.7165], ["Sc", 0.3298, 0.0054, 0.6844], ["O", 0.5894, 0.8294, 0.7756], ["O", 0.8331, 0.6647, 0.6576], ["O", 0.2178, 0.6865, 0.8493], ["O", 0.1498, 0.8246, 0.9616], ["O", 0.6999, 0.5199, 0.7203], ["O", 0.0113, 0.4915, 0.9022], ["Sc", 0.6946, 0.5152, 0.8173], ["Lu", 0.1629, 0.1701, 0.695], ["O", 0.8908, 0.9532, 0.7793], ["O", 0.9954, 0.6755, 0.7136], ["Sc", 0.8833, 0.332, 0.8028], ["O", 0.656, 0.3315, 0.7893], ["Lu", 0.6677, 0.6026, 0.9291], ["Lu", 0.5038, 0.3793, 0.6926], ["O", 0.3315, 0.1724, 0.659], ["O", 0.5032, 0.1791, 0.7064], ["O", 0.2651, 0.7424, 0.7837], ["O", 0.2047, 0.3647, 0.8514], ["Lu", 0.0025, 0.1822, 0.8714], ["O", 0.6008, 0.917, 0.8346], ["Sc", 0.6664, 0.1713, 0.6813], ["Sc", 0.4677, 0.8916, 0.8001], ["O", 0.3659, 0.6265, 0.9052], ["O", 0.4724, 0.4297, 0.9078], ["O", 0.7266, 0.8035, 0.9074], ["Sc", 0.3238, 0.4599, 0.9346], ["O", 0.9968, 0.4939, 0.9627], ["O", 0.4435, 0.0467, 0.837], ["Lu", 0.9076, 0.8148, 0.876], ["O", 0.1399, 0.3431, 0.9075], ["O", 0.328, 0.1106, 0.8972], ["Sc", 0.1669, 0.6657, 0.6867], ["O", 0.8159, 0.3309, 0.709], ["O", 0.3387, 0.1563, 0.9613], ["Lu", 0.242, 0.8947, 0.7496], ["O", 0.0947, 0.8529, 0.8397], ["Lu", 0.488, 0.8148, 0.933], ["O", 0.7781, 0.1686, 0.7733], ["Sc", 0.8852, 0.6291, 0.7539], ["O", 0.7396, 0.6865, 0.8422], ["Sc", 0.9969, 0.647, 0.933], ["Sc", 0.8406, 0.9885, 0.9327], ["Lu", 0.1778, 0.5289, 0.7609], ["O", 0.7181, 0.6358, 0.7803], ["O", 0.1761, 0.8338, 0.6581], ["Sc", 0.8354, 0.5138, 0.6884], ["O", 0.8257, 0.139, 0.9035], ["O", 0.9662, 0.1418, 0.7134], ["Lu", 0.1567, 0.0043, 0.9325], ["O", 0.4962, 0.5082, 0.9637], ["O", 0.8342, 0.1815, 0.6575], ["Sc", 0.9853, 0.3288, 0.9361], ["O", 0.6393, 0.0314, 0.7151], ["O", 0.3364, 0.6804, 0.6595], ["O", 0.5009, 0.9946, 0.6581], ["O", 0.1904, 0.0013, 0.7147], ["Lu", 0.6399, 0.2139, 0.7471], ["Lu", 0.6468, 0.0829, 0.8673], ["Lu", 0.7347, 0.8473, 0.8151], ["O", 0.2602, 0.1643, 0.7963], ["Sc", 0.4496, 0.2998, 0.8763], ["O", 0.6298, 0.2775, 0.8851], ["O", 0.9984, 0.5025, 0.6591], ["O", 0.6727, 0.7891, 0.7186], ["O", 0.1564, 0.3377, 0.9639], ["Lu", 0.8394, 0.8285, 0.6848], ["O", 0.1351, 0.5007, 0.7137], ["Lu", 0.0625, 0.9799, 0.8055], ["O", 0.0009, 0.9963, 0.6585], ["Lu", 0.5136, 0.1601, 0.9323], ["O", 0.4852, 0.3684, 0.8313], ["O", 0.8824, 0.5197, 0.8325], ["Lu", 0.7954, 0.0155, 0.7459], ["O", 0.5083, 0.5135, 0.6579], ["Sc", 0.4548, 0.1857, 0.8061], ["O", 0.4972, 0.9917, 0.9621], ["O", 0.6794, 0.841, 0.6576], ["Lu", 0.278, 0.8982, 0.8714], ["Lu", 0.5211, 0.8297, 0.6907], ["O", 0.6609, 0.3271, 0.9609], ["O", 0.9294, 0.9928, 0.842], ["Sc", 0.9931, 0.3217, 0.6902], ["Sc", 0.0854, 0.6857, 0.8153], ["O", 0.6712, 0.348, 0.6581], ["O", 0.143, 0.3172, 0.6595], ["O", 0.8414, 0.6603, 0.9618], ["O", 0.0053, 0.0219, 0.9026], ["O", 0.4455, 0.0419, 0.7721], ["O", 0.098, 0.8179, 0.9031], ["O", 0.8451, 0.1587, 0.9629], ["O", 0.3787, 0.5318, 0.7738], ["O", 0.0494, 0.8051, 0.7774], ["Sc", 0.5721, 0.6488, 0.755], ["Sc", 0.841, 0.4345, 0.8753], ["O", 0.6669, 0.8382, 0.9624], ["O", 0.9929, 0.9951, 0.9632], ["O", 0.9698, 0.5235, 0.7752], ["O", 0.0842, 0.3614, 0.7933], ["Sc", 0.2044, 0.5249, 0.8774], ["Lu", 0.2811, 0.3679, 0.8079], ["O", 0.826, 0.5919, 0.9003], ["O", 0.8551, 0.2611, 0.8479], ["O", 0.4786, 0.9618, 0.9004]]}, "definitions": "The barrier for holes is the channel's valence edge less the insulator's, and that for electrons is the insulator's conduction edge less the channel's. By our own rule, the glass's valence edge passes over one filled level for every 20 anions, which in oxides usually puts it 0.2 to 0.7 eV under the highest, and with nitrogen can put it further. Its conduction edge passes over up to as many empty levels that are spread over fewer than ten atoms.", "run_times": ["r²SCAN and HSE06 on the channel's crystal (8 atoms): 8 s on 16 vCPUs (Intel Xeon).", "melt, quench and vibrations of the glass with PET-MAD, 6 runs (105 atoms): 1,645 to 2,265 s each on 4 vCPUs (AMD EPYC).", "r²SCAN relaxation of the glass in the DFT code, 6 runs (105 atoms): 235 to 772 s each on 16 vCPUs (AMD EPYC, Intel Xeon).", "levels of the glass in the DFT code, once with HSE06 and twice with dielectric-dependent PBE0, 6 runs (105 atoms): 438 to 767 s each on 16 vCPUs (AMD EPYC, Intel Xeon).", "melt and quench of the insulator on the channel with PET-MAD, 10 runs (275 atoms): 1,118 to 1,828 s each on 16 vCPUs (AMD EPYC).", "r²SCAN relaxation of the stack in the DFT code, 10 runs (371 atoms): 284 to 699 s each on 16 vCPUs (AMD EPYC, Intel Xeon)."]}